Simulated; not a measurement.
{"formula": "Cu2CdGeSe2S2", "space_group": "Fmm2", "property": "point defect", "of": {"defect": "S vacancy"}, "method": {"name": "HSE06 supercell at one k-point, with the atoms held where r²SCAN left them after a search in PBEsol, and corrected for its size", "program": "VASP 6.6.1, with our DFT code for the band gap and the permittivities, and pydefect 0.10.1 for the correction", "known_error": "Seven anion vacancies' levels were 0.5 eV from measured ones on average."}, "notes": ["VASP then ran HSE06 on one of the defect's structures and on the perfect cell, with the atoms held. Those are the states that were stable in r²SCAN or might become so, and the hybrid hasn't tested any other charge. The valence-band top is the perfect cell's highest level, moved by r²SCAN's step from its k-point to the true top, and the gap of 1.2 eV is HSE06's by our DFT code.", "The remaining notes are on the crystal's structure and ground state.", "r²SCAN puts Cu's and Ag's filled d levels too high, so such a compound's gap is typically 0.6 to 1.1 eV too narrow, and can close."], "caution": "Some of these results are doubtful; see the notes after them.", "structure": {"cell": {"a": 7.944, "b": 7.976, "c": 10.792}, "sites": [["Cu", "8b", 0.25, 0.25, 0], ["Cd", "4a", 0, 0, 0.228], ["Ge", "4a", 0, 0, 0.7329], ["Se", "8c", 0, 0.2324, 0.8714], ["S", "8d", 0.2248, 0, 0.6024]], "relaxed_in": "r²SCAN", "starting_structure": "a calculated one from the Open Quantum Materials Database"}, "values": {"host_band_gap_eV": 1.22, "stable_charges": [0], "further_charges_may_be_stable": true, "transition_levels": []}, "ground_state": {"method": "r²SCAN", "program": "our DFT code", "energy_above_hull_meV_per_atom": 16, "magnetic_order": "none"}, "notes_on_the_results": {"notes": ["Charges from +2 to 0 were calculated, in a supercell of 48 atoms whose images lie 10.4 Å apart. There, at one mean-value k-point, away from Γ, VASP relaxed six defect structures with PBEsol, and then, with r²SCAN, the best at each charge that the defect held. A relaxation stops, often at its first step in the second functional, once it is predicted to gain under 4 meV more in the first or 8 meV in the second, and that gain is counted. One that runs out of steps may have up to 50 meV left. The size correction (after Kumagai and Oba) uses a static permittivity of 11.3 to 11.8 by axis, from our DFT code's perturbation theory with r²SCAN. That functional gives this crystal a direct gap of only 0.48 eV, so the permittivity is a rough one, from a coarse k-mesh that avoids the points of high symmetry.", "The defect is neutral at every Fermi level, with no level found in the gap. No positive state was found to be stable in the gap. No negative state was found to be stable in the gap.", "Counting from the valence-band top, the study from r²SCAN's energies, in the same gap, has no level in the gap.", "At a charge of 0, its nearest Ge (at first 2.27 Å away) moves about 0.4 Å inwards, its 2 nearest Cu (at first 2.29 Å away) move about 0.7 Å outwards, and its nearest Cd (at first 2.57 Å away) moves about 0.5 Å inwards.", "No run was made at a negative charge, since the search stops where PBEsol shows no level of the defect's own for more electrons, so such a state isn't ruled out."]}, "run_times": {"this_property": ["Our DFT code, r²SCAN single point (8 atoms, 4×4×4 k-mesh): 10 s on 4 vCPUs (Intel Xeon).", "Our DFT code, HSE06 single point with band energies (8 atoms, 5×5×5 k-mesh, bands at 2 k-points): 1.7 min on 16 vCPUs (Intel Xeon).", "Our DFT code, r²SCAN single point with band energies (8 atoms, 5×5×5 k-mesh, bands at 4 k-points): 13 s on 4 vCPUs (Intel Xeon).", "Our DFT code, r²SCAN DFPT permittivity and Born charges with their ground state (8 atoms, 4×4×4 k-mesh): 14 min on 4 vCPUs (Intel Xeon).", "Our DFT code, r²SCAN DFPT Γ-point phonons with their ground state (8 atoms, 4×4×4 k-mesh): 67 s on 16 vCPUs (Intel Xeon).", "pydefect, finite-size charge corrections, 3 runs: 2 s each on 4 vCPUs, summing to 6 s.", "Its runs, timed or not, include those on the perfect crystal, and the semilocal search for the defect's structures."]}}